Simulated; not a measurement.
{"formula": "SrCdGeS4", "space_group": "Ama2", "property": "relaxed structure and formation energy", "method": {"name": "r²SCAN+rVV10", "program": "dft"}, "notes": ["A learned potential took the relaxation's first steps, and DFT finished it. No distortion of lower symmetry was looked for, except any that an order of spins or orbitals brings, so the crystal may be unstable against one.", "The hull is built from a list of measured and predicted phases of these elements, in the same method. Most of those were relaxed by a learned potential and then loosely by DFT, which in a few left the potential's cell as it was.", "A label such as S1 counts that element's sites, in the structure's order.", "Our list of phases has no other structure of this formula, so none was compared.", "The gap in r²SCAN+rVV10 is typically 20 to 30% too narrow, by our tests."], "structure": {"cell": {"a": 10.325, "b": 10.21, "c": 6.448}, "sites": [["Sr", "4a", 0, 0, 0], ["Cd", "4b", 0.25, 0.1689, 0.4446], ["Ge", "4b", 0.25, 0.2831, 0.9886], ["S", "4b", 0.25, 0.0956, 0.8079], ["S", "4b", 0.25, 0.4381, 0.7539], ["S", "8c", 0.0788, 0.272, 0.1982]], "relaxed_in": "r²SCAN+rVV10", "before_relaxation": {"source": "a calculated one, made by putting other elements into a structure from the Materials Project or the Crystallography Open Database and relaxing it with the learned potential PET-OMat", "space_group": "Ama2", "cell": {"a": 10.608, "b": 10.398, "c": 6.475}, "sites": [["Sr", "4a", 0, 0, 0], ["Cd", "4b", 0.25, 0.1622, 0.4452], ["Ge", "4b", 0.25, 0.2827, 0.9926], ["S", "4b", 0.25, 0.0955, 0.8136], ["S", "4b", 0.25, 0.4358, 0.7548], ["S", "8c", 0.0819, 0.269, 0.2039]]}}, "values": {"formation_energy_eV_per_atom": -1.175, "energy_above_hull_meV_per_atom": 0, "cohesive_energy_eV_per_atom": 3.98, "band_gap_eV": 2.64, "gap_is_direct": true, "least_direct_gap_eV": 2.64, "density_g_per_cm3": 3.92, "volume_Å3_per_atom": 24.27, "magnetic_order": "none", "dimensions_of_bonding": 3, "is_polar": true, "nearest_neighbours_Å": {"Ge–S": 2.19, "Cd–S": 2.46, "Sr–S": 3.02}, "neighbours": {"Sr": "8 S at 3.02 to 3.16 Å", "Cd": "4 S (1 at 2.46, 2 at 2.60 and 1 at 2.66 Å) [CdS₄, with angles of 86, 94, 100 and 135°]", "Ge": "4 S (1 at 2.19, 2 at 2.23 and 1 at 2.24 Å) [GeS₄ tetrahedron, angles 105 to 117°]", "S1": "1 Ge at 2.24 Å, 1 Cd at 2.46 Å (Ge–S–Cd 104°) and 2 Sr at 3.02 Å", "S2": "1 Ge at 2.19 Å, 1 Cd at 2.66 Å (Ge–S–Cd 109°) and 2 Sr at 3.12 Å", "S3": "1 Ge at 2.23 Å, 1 Cd at 2.60 Å (Ge–S–Cd 81°) and 2 Sr at 3.14 and 3.16 Å"}, "shortest_distances_of_other_pairs_Å": {"Cd–Ge": 3.16, "Sr–Ge": 3.88}, "lowest_mixture_of_other_formulas": [{"formula": "Sr2GeS4", "space_group": "P2_1/m", "share_of_atoms": 0.5, "formation_energy_eV_per_atom": -1.655, "structure_is_from": "the Materials Project"}, {"formula": "Cd4GeS6", "space_group": "Cc", "share_of_atoms": 0.393, "formation_energy_eV_per_atom": -0.694, "structure_is_from": "the Materials Project"}, {"formula": "GeS2", "space_group": "I-42d", "share_of_atoms": 0.107, "formation_energy_eV_per_atom": -0.399, "structure_is_from": "the Materials Project"}], "energy_above_that_mixture_meV_per_atom": -32}, "measured": ["Measured: band gap 2.6 eV (orthorhombic).", "Measured: band gap 2.6 eV (powder).", "Measured: density 3.908 g/cm³ (orthorhombic, X-ray density).", "Measured: density 3.908 g/cm³ (orthorhombic, calculated from lattice parameters)."], "notes_on_the_results": {"notes": ["Through its 8 S, Sr shares edges with 2 Sr, 2 Cd and 2 Ge, and corners with 4 Sr, 4 Cd and 4 Ge. Through its 4 S, Cd shares edges with 2 Sr and 1 Ge, and corners with 4 Sr and 2 Ge. Through its 4 S, Ge shares edges with 2 Sr and 1 Cd, and corners with 4 Sr and 2 Cd.", "The formation energy is relative to fcc Sr (ferromagnetic in r²SCAN+rVV10, unlike the real metal; the moments lower that metal by about 8 meV per Sr atom), hcp Cd, diamond Ge and orthorhombic S₈.", "The relaxed crystal is itself among the listed phases, one from our own calculations.", "No moments survive from a start with parallel spins.", "The band gap is direct, at the zone-boundary point k = (0, 1, 0). Here k is in the reciprocal axes of the conventional cell."], "on_the_method": {"known_error": "On compounds with a large volume per atom in our tests, it missed measured formation enthalpies by 0.06 eV per atom and volumes by 1.7% on average. Its competing phases and elements may have used any of our builds. Put on one zero, their energies agreed within 0.13 meV per atom in nine of ten, but about one magnetic run in fifty ended in another state."}}, "run_times": {"relaxation_and_ground_state": ["The learned potential PET-MAD, first guess at the structure, which DFT may not use (14 atoms): 13 s on 4 vCPUs (Intel Xeon).", "r²SCAN+rVV10 single point, 2 runs (14 atoms): 14 s (32 k-points, spin-polarised) and 27 s (108 k-points) on 4 vCPUs (Intel Xeon 6975P-C).", "r²SCAN+rVV10 relaxation (14 atoms, 32 k-points, 6 steps): 20 s on 4 vCPUs (Intel Xeon 6975P-C).", "r²SCAN+rVV10 single point with band energies, 2 runs (14 atoms, 32 k-points): 17 s (bands at 4 k-points) and 55 s (bands at 54 k-points) on 4 vCPUs (Intel Xeon).", "Together these used 9.7 vCPU-minutes."]}}